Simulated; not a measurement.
{"formula": "C6H16N6O10Zn", "space_group": "C2/c", "property": "refractive index and optical absorption", "method": {"name": "r²SCAN+rVV10 by independent particles, moved to HSE06's gap, without excitons, local fields, phonons or spin–orbit coupling", "program": "dft", "known_error": "In our tests on three crystals of molecules or rare-gas atoms the refractive index was 6 to 9% too high, partly because their relaxed cells are denser than the measured ones."}, "notes": ["Local fields, which are strong in a molecule or a molecular ion, would lower the index most along its bonds, and can halve the birefringence, though they hardly changed a carbonate's.", "The onsets rest on HSE06's gap, which is too narrow in such crystals, and leave out excitons, which lower a real edge and so take back much of that error, or reverse it. In our two tests, that gap lay 0.3 and 0.4 eV above the measured edge of absorption.", "The remaining notes are on the crystal's structure and ground state.", "In a crystal of molecules, the gap in r²SCAN+rVV10 was typically 35 to 45% narrower than by G₀W₀ in our tests."], "structure": {"cell": {"a": 13.465, "b": 10.058, "c": 11.156, "beta": 114.43}, "sites": [["Zn", "4e", 0, 0.1664, 0.25], ["C", "8f", 0.1208, 0.1344, 0.5264], ["C", "8f", 0.1232, 0.3259, 0.8979], ["C", "8f", 0.1257, 0.2853, 0.4979], ["O", "8f", 0.0792, 0.3194, 0.3789], ["O", "8f", 0.0797, 0.0599, 0.4267], ["O", "8f", 0.1332, 0.152, 0.1987], ["O", "8f", 0.1573, 0.0983, 0.6436], ["O", "8f", 0.1744, 0.363, 0.5913], ["N", "8f", 0.1013, 0.3586, 1.0009], ["N", "8f", 0.1313, 0.1993, 0.8695], ["N", "8f", 0.1359, 0.4214, 0.8233], ["H", "8f", 0.1138, 0.2877, 0.071], ["H", "8f", 0.1186, 0.4539, 0.0335], ["H", "8f", 0.1154, 0.1233, 0.919], ["H", "8f", 0.1197, 0.4827, 0.3389], ["H", "8f", 0.1392, 0.0595, 0.1694], ["H", "8f", 0.1417, 0.1753, 0.7867], ["H", "8f", 0.1426, 0.3971, 0.7387], ["H", "8f", 0.2024, 0.1654, 0.2762]], "relaxed_in": "r²SCAN+rVV10", "starting_structure": "a calculated one from the Materials Project"}, "values": {"refractive_index_at_long_wavelengths": 1.59, "electronic_permittivity": 2.53, "refractive_index_at_589_nm": 1.61, "refractive_index_at_589_nm_by_polarisation": {"at 9° from a": 1.48, "along b": 1.63, "nearly perpendicular to the ab plane": 1.7}, "birefringence_at_long_wavelengths": 0.211, "birefringence_at_589_nm": 0.223, "abbe_number": 52, "onset_of_direct_absorption_at_1_per_μm_eV": 5.4, "onset_above_band_gap_eV": 0.23, "onset_of_direct_absorption_at_10_per_μm_eV": 6.76, "direct_absorption_at_589_nm_per_μm": 0, "efficiency_of_an_ideal_solar_cell_0.5_μm_thick_by_direct_absorption_percent": 0.0}, "ground_state": {"method": "r²SCAN+rVV10", "program": "dft", "energy_above_hull_meV_per_atom": 47, "magnetic_order": "none"}, "notes_on_the_results": {"notes": ["Every transition is moved up by 1.36 eV, which makes the least direct gap 5.20 eV, as in HSE06. The band gap in HSE06 is 5.17 eV, and without phonons nothing is absorbed between the two.", "The transition across r²SCAN+rVV10's least direct gap, at Γ, is forbidden or nearly so: its Kane energy 2|p|²/m is under 0.01 eV. The first transition at that point whose mean Kane energy is 1 eV or more lies 1.65 eV higher.", "Some polarisation reaches 1 per μm at 5.33 eV, and at 5.48 eV all of them do, a spread of 0.15 eV. The first polarisation lies at 8° from a and the last at 54° from c, 69° apart.", "Up to 12 eV, the mean ε₂, smoothed by 0.1 eV, has peaks of 3.3 at 6.9 eV, 2.8 at 7.9 eV, 2.2 at 9.6 eV and 2.9 at 10.4 eV."]}, "run_times": {"this_property": ["HSE06 single point with band energies (78 atoms, 9 k-points, bands at 5 k-points): 49 s on 16 vCPUs (Intel Xeon).", "r²SCAN+rVV10 single point with independent-particle optics (78 atoms, 32 k-points, 16-point k-mesh for the optics, 318 bands, k·p interpolation between the k-points): 57 s on 16 vCPUs (Intel Xeon).", "r²SCAN+rVV10 single point with independent-particle optics (78 atoms, 32 k-points, 1 k-point for the optics, 113 empty bands): 50 s on 16 vCPUs (Intel Xeon).", "Together these used 42 vCPU-minutes."]}}